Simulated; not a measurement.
{"formula": "Ti4Nb3Bi", "space_group": "P4/mmm", "property": "Bader charges", "method": {"name": "r²SCAN, with Bader's analysis of the density", "program": "our DFT code", "known_error": "In our tests on over 100 crystals, our DFT code's and VASP's mean charges of an element differed by 0.01 e in the median, and by about 0.3 e at most, in perchlorates, where our DFT code's match a calculation with all the electrons."}, "notes": ["Sites are numbered by element in the order of the structure's list, and are given only where an element's atoms differ by 0.05 e or more.", "A Bader charge is not an oxidation state: in a salt it's usually smaller, and in an alloy it also counts how the atoms share the space.", "Our own script averages the atoms' charges, and gives any maximum of the density on a bond between two like atoms of a non-metal or metalloid to those atoms.", "Electrons between the atoms, as in an electride, count as an atom's unless the density has a maximum there.", "The values leave out spin–orbit coupling.", "The remaining notes are on the crystal's structure and ground state.", "r²SCAN can give a metal moments that are too large, or that the real one lacks, and can choose the wrong order."], "values": {"mean_charges_e": {"Ti": 0.78, "Nb": -0.62, "Bi": -1.26}, "charges_of_unlike_sites_e": {"Nb1": -0.64, "Nb2": -0.5, "Nb3": -0.72}, "mean_basin_volumes_Å3": {"Ti": 12.9, "Nb": 22.4, "Bi": 28.0}}, "structure": {"cell": {"a": 4.731, "c": 6.556}, "sites": [["Ti", "4i", 0, 0.5, 0.2349], ["Nb", "1a", 0, 0, 0], ["Nb", "1b", 0, 0, 0.5], ["Nb", "1c", 0.5, 0.5, 0], ["Bi", "1d", 0.5, 0.5, 0.5]], "relaxed_in": "r²SCAN", "starting_structure": "a calculated one from the Alexandria database"}, "ground_state": {"method": "r²SCAN", "program": "our DFT code", "energy_above_hull_meV_per_atom": 55, "magnetic_order": "antiferromagnetic"}, "run_times": {"this_property": ["Our DFT code, r²SCAN single point with Bader charges (8 atoms, 640 k-points, spin-polarised): 2.5 min on 4 vCPUs (AMD EPYC)."]}}